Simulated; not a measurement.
{"material": "amorphous Ge₁₂As₇S₈₁", "family": "selector and phase-change alloys", "design": {"base": "S", "second": "Ge", "second_percent": 12, "third": "As", "third_percent": 7, "fourth": null, "fourth_percent": 0}, "nominal_atomic_percent": {"As": 7.0, "Ge": 12.0, "S": 81.0}, "method": "One cell of this glass, which learned potentials quenched from the melt and DFT then relaxed. One cell's values scatter about the glass's. The melts were cooled under a load, which was chosen to bring six trial glasses near their measured densities. So fast a quench leaves more disorder than a real glass has, and the composition may really crystallise or unmix. VASP then calculated the cells in r²SCAN+rVV10 at one k-point, without spin. A learned potential proposes how the ions follow a strain or a field, and directions in which it slides are pinned. That can leave one cell's modulus a fifth too high. The moduli are Voigt's averages, an upper bound. Neighbours are counted within 0.4 Å of the sum of their covalent radii but not across four-membered rings, and their means are over the atoms. The mean bond length averages each kind of bond's median. The formation energy is from the elements' crystals and molecules, with no correction. The electrons' responses are plain r²SCAN's. The spectrum is of independent electrons on a finer mesh, with the empty bands raised by HSE06's shift. Tauc's line is fitted where α is 100,000 to 400,000 per cm. The index is at 1550 nm, from that spectrum alone. The index leaves out the defects' absorption, below the Tauc gap or under 0.25 eV in r²SCAN. A nearly gapless cell's index can be a fifth from the others'.", "check_against_measurements": {"summary": "Against measurements on chalcogenide films and glasses, this method's mean error, and its root-mean-square error in a change, were: density 3% low and 4% (32 cases, and 1 with no value); Young's modulus 14% low and 20% (32 cases); index 7% high and 11% (18 cases); dielectric constant κ 4% high and 24% (8 cases, and 2 with no value); Tauc gap 22% low and 29% (27 cases). Over amorphous materials of all sorts, they were 1% high and 2% for 50 bond lengths, and 1% high and 13% for 53 coordination numbers. Between like materials the Tauc gap did no better than predicting no change. There were too few cases to judge dielectric constant κ. No formation energy or thermal conductivity was compared.", "properties": {"density": {"bar": "met", "least_change_taken_as_resolved": "10%"}, "Young's modulus": {"bar": "missed, with an error in a change of 20%, against a bar of 13% and 44% for predicting no change", "least_change_taken_as_resolved": "22%"}, "refractive index": {"bar": "missed, with an error in a change of 11%, against a bar of 3.5% and 22% for predicting no change", "least_change_taken_as_resolved": "13%"}, "mean bond length": {"bar": "missed, with an error in a change of 2.7% among films, against a bar of 2% and 22% for predicting no change", "least_change_taken_as_resolved": "4%"}, "mean coordination number": {"bar": "missed, with an error in a change of 13% (15% among films), against a bar of 10% and 69% for predicting no change", "least_change_taken_as_resolved": "17%"}}, "failed": {"Tauc gap, between like materials": "an error in a change of 29%, against a bar of 9% and 24% for predicting no change"}}, "atoms_in_the_cell": {"As": 8, "Ge": 12, "S": 82}, "density_g_per_cm3": 2.497, "youngs_modulus_gpa": 12.328, "mean_coordination": 2.314, "mean_bond_length_angstrom": 2.179, "formation_energy_ev_per_atom": -0.084, "static_dielectric_constant": 5.644, "refractive_index": 2.135, "tauc_gap_ev": 2.506, "bulk_modulus_gpa": 10.578, "shear_modulus_gpa": 4.721, "electronic_dielectric_constant": 4.646, "hse06_gap_between_levels_at_gamma_ev": 2.832, "failures": [], "structure_from_the_learned_potential": {"cubic_cell_side_angstrom": 14.007, "positions_angstrom": {"As": [[13.824, 13.189, 1.602], [12.853, 10.63, 7.434], [1.186, 7.895, 3.834], [12.656, 7.203, 2.309], [12.333, 8.834, 11.249], [5.98, 13.797, 6.172], [12.5, 2.584, 11.149], [7.952, 7.489, 9.418]], "Ge": [[6.234, 11.083, 4.061], [2.737, 6.544, 8.725], [1.123, 6.939, 12.086], [12.556, 12.4, 4.686], [0.556, 0.659, 6.545], [6.506, 11.223, 0.722], [3.233, 0.102, 0.837], [4.993, 2.03, 8.51], [10.052, 1.098, 13.001], [1.086, 8.273, 7.155], [1.746, 1.487, 9.979], [7.497, 9.591, 6.82]], "S": [[11.732, 10.496, 5.464], [4.458, 2.827, 6.47], [10.549, 8.025, 2.703], [0.518, 12.371, 3.644], [7.455, 11.347, 8.214], [9.589, 5.672, 5.514], [12.173, 11.027, 10.568], [2.323, 13.318, 10.193], [9.792, 6.653, 10.436], [8.112, 9.367, 10.72], [4.895, 5.913, 8.403], [0.019, 3.493, 4.763], [9.725, 1.013, 10.776], [13.498, 5.742, 13.106], [6.826, 9.174, 1.585], [5.662, 0.376, 12.304], [11.044, 13.093, 3.189], [3.184, 11.869, 1.055], [1.221, 0.936, 1.3], [6.945, 3.037, 9.002], [10.083, 4.584, 3.799], [5.055, 5.732, 1.895], [2.562, 8.759, 8.755], [12.228, 0.589, 2.452], [8.215, 10.528, 4.922], [4.112, 8.221, 12.946], [11.722, 0.502, 10.611], [6.987, 5.463, 2.514], [6.682, 12.59, 2.472], [13.413, 3.695, 2.877], [11.074, 2.275, 7.65], [10.923, 13.027, 13.461], [8.178, 1.643, 0.149], [9.844, 8.741, 13.649], [8.957, 5.018, 11.382], [3.72, 0.905, 12.8], [1.591, 5.553, 10.373], [12.992, 8.411, 7.86], [1.147, 12.45, 8.771], [7.802, 2.581, 7.153], [0.548, 9.043, 11.69], [0.976, 4.875, 1.995], [5.336, 6.753, 6.578], [9.007, 8.116, 7.493], [6.625, 10.492, 9.889], [7.551, 2.439, 3.64], [1.466, 9.567, 5.398], [11.665, 2.619, 13.282], [2.747, 6.893, 13.642], [0.593, 1.984, 11.818], [0.076, 8.991, 2.197], [4.463, 4.077, 0.844], [4.55, 11.408, 13.624], [11.119, 5.439, 6.83], [10.589, 4.091, 8.332], [5.332, 9.319, 2.996], [0.724, 4.371, 0.061], [9.543, 12.178, 0.626], [11.812, 9.302, 13.438], [13.25, 6.921, 4.484], [5.359, 8.798, 6.695], [0.464, 2.109, 8.26], [12.501, 13.823, 6.416], [11.099, 10.973, 8.829], [1.271, 1.804, 4.758], [6.902, 1.992, 12.57], [4.792, 11.919, 5.523], [9.2, 1.182, 7.398], [4.259, 1.084, 5.427], [5.013, 7.283, 11.333], [3.678, 2.838, 2.309], [5.731, 5.478, 11.987], [4.716, 1.078, 2.209], [9.665, 2.654, 4.1], [9.872, 7.169, 0.959], [1.56, 6.117, 6.859], [7.633, 5.669, 12.8], [1.954, 12.958, 6.951], [6.782, 4.205, 4.17], [3.612, 2.752, 10.088], [8.023, 11.759, 13.217], [5.31, 13.847, 8.345]]}}, "structure_relaxed_by_dft": {"cubic_cell_side_angstrom": 13.971, "positions_angstrom": {"As": [[13.739, 13.233, 1.611], [12.783, 10.639, 7.435], [1.301, 7.922, 3.832], [12.667, 7.233, 2.295], [12.392, 8.808, 11.297], [5.95, 13.767, 6.11], [12.486, 2.493, 11.112], [7.937, 7.458, 9.377]], "Ge": [[6.087, 10.976, 4.054], [2.774, 6.486, 8.68], [1.265, 7.02, 12.075], [12.432, 12.417, 4.692], [0.527, 0.665, 6.56], [6.249, 11.054, 0.698], [3.153, 0.124, 0.938], [5.041, 2.043, 8.523], [9.982, 1.049, 12.935], [1.134, 8.297, 7.153], [1.77, 1.437, 10.013], [7.468, 9.542, 6.747]], "S": [[11.623, 10.497, 5.487], [4.481, 2.859, 6.493], [10.596, 8.095, 2.734], [0.433, 12.363, 3.659], [7.456, 11.31, 8.138], [9.571, 5.697, 5.408], [12.098, 10.985, 10.613], [2.369, 13.245, 10.149], [9.796, 6.676, 10.437], [8.078, 9.327, 10.677], [4.902, 5.818, 8.168], [13.934, 3.515, 4.765], [9.696, 0.964, 10.708], [13.6, 5.835, 13.095], [6.599, 9.021, 1.602], [5.546, 0.182, 12.418], [10.931, 13.119, 3.17], [3.004, 11.867, 1.233], [1.178, 1.031, 1.435], [6.989, 3.085, 9.017], [10.066, 4.641, 3.68], [5.074, 5.714, 1.842], [2.66, 8.708, 8.748], [12.113, 0.648, 2.436], [8.126, 10.434, 4.805], [4.397, 8.165, 12.561], [11.679, 0.411, 10.571], [6.993, 5.444, 2.492], [6.462, 12.459, 2.414], [13.378, 3.724, 2.867], [11.082, 2.359, 7.774], [10.718, 12.914, 13.449], [8.11, 1.7, 0.07], [9.918, 8.881, 13.669], [9.092, 4.962, 11.316], [3.636, 0.86, 12.832], [1.696, 5.552, 10.416], [13.002, 8.435, 7.875], [1.105, 12.405, 8.772], [7.842, 2.696, 7.148], [0.646, 9.107, 11.605], [1.003, 4.901, 2.019], [5.185, 6.796, 6.388], [9.002, 8.098, 7.44], [6.602, 10.446, 9.799], [7.599, 2.44, 3.569], [1.484, 9.623, 5.416], [11.653, 2.533, 13.249], [2.948, 7.149, 13.575], [0.597, 1.904, 11.856], [0.23, 8.934, 2.109], [4.466, 4.056, 0.822], [4.192, 11.175, 13.699], [11.155, 5.485, 6.667], [10.582, 4.223, 8.22], [5.142, 9.188, 3.05], [0.827, 4.417, 0.071], [9.26, 12.205, 0.651], [11.915, 9.321, 13.491], [13.331, 6.922, 4.447], [5.317, 8.815, 6.743], [0.437, 2.072, 8.329], [12.398, 13.869, 6.4], [11.037, 10.885, 8.888], [1.282, 1.877, 4.836], [6.828, 1.789, 12.42], [4.71, 11.912, 5.533], [9.216, 1.282, 7.27], [4.206, 1.113, 5.467], [5.159, 6.899, 11.128], [3.662, 2.863, 2.324], [5.874, 5.191, 11.983], [4.697, 1.096, 2.253], [9.721, 2.7, 4.014], [9.843, 7.298, 0.998], [1.507, 6.11, 6.861], [7.76, 5.478, 12.781], [1.874, 12.884, 6.921], [6.786, 4.162, 4.144], [3.656, 2.691, 10.142], [7.796, 11.627, 13.178], [5.421, 13.838, 8.342]]}}, "run_times": ["melt and quench on a learned NEP in LAMMPS, and an anneal on PET-MAD-S 1.6, 6 runs (97 to 103 atoms): 771 to 1,485 s each on 4 vCPUs (AMD EPYC, Intel Xeon).", "r²SCAN+rVV10 relaxation in VASP, 6 runs (97 to 103 atoms): 323 to 2,595 s each on 16 vCPUs (AMD EPYC, Intel Xeon).", "r²SCAN response to a field in VASP, 3 runs (97 to 102 atoms): 921 to 1,943 s each on 16 vCPUs (AMD EPYC, Intel Xeon).", "r²SCAN+rVV10 force constants in VASP, 3 runs (97 to 102 atoms): 438 to 624 s each on 16 vCPUs (AMD EPYC, Intel Xeon).", "r²SCAN+rVV10 elastic constants in VASP, 5 runs (97 to 103 atoms): 850 to 3,589 s each on 16 vCPUs (AMD EPYC, Intel Xeon).", "HSE06 levels in VASP, 4 runs (97 to 103 atoms): 126 to 1,207 s each on 16 vCPUs (AMD EPYC, Intel Xeon).", "r²SCAN optical spectrum in VASP, 4 runs (97 to 103 atoms): 385 to 1,070 s each on 16 vCPUs (AMD EPYC, Intel Xeon).", "r²SCAN+rVV10 elastic constants in VASP, with no result: 1,065 s on 16 vCPUs (AMD EPYC).", "r²SCAN response to a field in VASP, with no result: 359 s on 16 vCPUs (AMD EPYC)."]}